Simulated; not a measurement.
{"material": "amorphous SiO₂/largely crystalline HfO₂ with an oxide layer of 50% La and 50% Ta", "family": "dipole layers between amorphous silica and largely crystalline hafnia", "design": {"dopant": "La", "codopant": "Ta", "share": 50}, "added_cations_1e14_per_cm2": {"La": 3.63, "Ta": 3.63}, "method": "Learned potentials made this structure. NEP89 quenched the two films, and PET-MAD relaxed them, and then, with every mass set to 25 u, melted the middle of the stack at 5000 K, held it at 3200 K for 4.5 ps, cooled it to 1400 K in 9 ps and then to 100 K, and relaxed it. r²SCAN at 500 eV (PAW, Γ point, dipole correction) then relaxed it for up to 12 steps, towards 0.12 eV/Å. Atoms tagged 0 stayed where the potentials put them, and those tagged 2 moved as one body. The undoped stacks' and crystalline oxides' values were calculated beforehand in the DFT code, with the same PAW files. A threshold shift is the vacuum step of a blank, which is the same stack with a layer of HfO₂, less this stack's.", "check_against_measurements": "This method missed its check: for six elements, differences between mean shifts were 0.32 V off, where 0.25 was allowed and predicting no change gives 0.44. That supports a large change's direction, and not its size. The other quantities are unchecked.", "limits": "There is no silicon channel, gate metal or fixed charge, and the layer was put at the interface by hand. The potentials have no explicit long-range electrostatics. PET-MAD's energies favour large dipoles more than r²SCAN's do, so it probably exaggerates differences between layers. The slab's free faces can set its gap. The melt's height is fixed by an assumed volume for each oxide, which the added thickness mostly repeats.", "note": "This is one small glass. Its step scatters from glass to glass by 0.6 to 1.2 V, depending on the layer, so only the mean of many is a prediction. A state's shares are as the DFT code divides it among the atoms, and another division would give other shares.", "zero_of_the_shifts": "The blank only adds HfO₂ to HfO₂, which should shift nothing, yet its vacuum step lies 0.26 ± 0.05 V from that of the stack with no layer, for an unknown cause. So the zero of these shifts is unsure by about that much, and those from the blank were mostly more negative than the measured ones.", "threshold_shift_of_all_cells_V": {"mean": -0.384, "standard_error": 0.066, "cells": 128, "mean_from_the_stack_with_no_layer": -0.119}, "r2SCAN": {"vacuum_step_hafnia_less_silica_eV": -2.784, "slab_gap_eV": 3.438, "highest_filled_state_shares": {"Si": 0.04, "O": 0.94, "Hf": 0.0, "Ta": 0.0, "La": 0.01}, "lowest_empty_state_shares": {"Si": 0.0, "O": 0.4, "Hf": 0.6, "Ta": 0.0, "La": 0.0}, "threshold_shift_V": 0.762, "largest_force_left_eV_per_angstrom": 0.073, "dopants": {"La": {"effective_coordination_number": 5.0, "oxygen_bond_angstrom": 2.416, "share_of_its_oxygens_on_Si": 0.5, "share_of_its_oxygens_on_Hf": 0.3}, "Ta": {"effective_coordination_number": 4.29, "oxygen_bond_angstrom": 1.9, "share_of_its_oxygens_on_Si": 0.11, "share_of_its_oxygens_on_Hf": 0.67}}, "Si_O_Si_bridges": 43, "oxygens_on_one_Si": 10, "O_O_bonds": 0}, "structure_from_the_learned_potentials": {"cell_angstrom": [10.5, 10.5, 30.0], "elements": "Si O Si O Si O Si Si O O O Si O Si O O O Si O O O O Si O Si O O O O Si O O O O O O Si Si Si Si Si O O O O O Si O O O O O O O O O Si O O O Si Si O O O Si O Si O O Si Si O O Hf Hf O O Hf O Hf O O O O Hf Hf O Hf O Hf O O Hf O O O O O Hf O Hf O O O O Hf O O O O Hf O O Hf O O Hf Hf O O Hf O Hf Hf O Hf O O O Hf O O O Hf O O O O O O Hf Hf O O O O Ta O La O Ta O O O La O O O O O La O Ta O La Ta O", "tags": "010100001111110111111101100110010010111010000111100000100001010011010010121221122121122112221112211121211111221211112211122212121221221222121222111111111111111111111111", "positions_angstrom": [[3.743, 9.258, 7.445], [5.467, 1.892, 11.339], [0.996, 9.025, 6.604], [3.022, 2.097, 10.603], [5.669, 6.847, 7.611], [3.729, 0.395, 7.659], [1.188, 6.043, 6.284], [9.689, 3.949, 6.053], [6.788, 9.188, 12.515], [10.292, 6.904, 12.489], [6.451, 3.851, 12.782], [8.684, 1.246, 9.529], [1.485, 7.591, 10.499], [10.144, 3.236, 10.998], [6.398, 7.084, 9.036], [5.801, 6.454, 12.214], [2.838, 4.226, 14.577], [5.95, 4.929, 11.612], [0.219, 4.444, 10.041], [8.504, 0.069, 10.656], [4.658, 4.272, 10.863], [9.923, 3.742, 12.468], [3.985, 4.706, 6.406], [9.245, 9.868, 13.125], [1.917, 1.083, 11.19], [5.349, 4.508, 5.48], [6.988, 3.467, 7.313], [8.796, 2.663, 10.289], [3.873, 9.57, 14.149], [10.188, 5.199, 8.718], [9.614, 4.097, 7.68], [2.266, 0.672, 12.726], [8.946, 6.193, 9.003], [3.477, 3.138, 6.644], [2.294, 6.13, 12.765], [4.702, 2.614, 8.726], [2.095, 5.63, 14.328], [7.065, 7.546, 12.417], [4.474, 2.72, 10.343], [4.295, 1.884, 7.341], [6.126, 2.2, 12.807], [2.595, 9.152, 6.296], [4.532, 5.652, 7.656], [8.241, 4.316, 5.347], [0.747, 9.041, 8.214], [0.561, 1.899, 11.036], [1.287, 7.225, 12.077], [7.931, 7.492, 11.042], [7.88, 7.017, 13.685], [8.18, 1.117, 6.309], [0.695, 7.567, 5.937], [9.844, 1.242, 8.319], [0.072, 10.287, 6.115], [0.232, 5.026, 5.467], [1.786, 10.218, 10.341], [2.716, 5.594, 5.88], [6.854, 4.629, 6.162], [5.634, 1.477, 6.529], [7.288, 1.22, 8.72], [7.415, 1.217, 12.843], [9.772, 1.103, 6.667], [8.026, 10.328, 12.216], [5.046, 8.304, 7.108], [3.22, 8.6, 8.838], [7.155, 5.04, 10.528], [7.633, 6.449, 9.867], [6.85, 6.189, 6.672], [1.756, 8.846, 9.5], [0.929, 5.877, 7.895], [10.278, 2.436, 5.869], [2.389, 9.847, 13.652], [7.044, 1.832, 7.224], [6.872, 8.331, 20.808], [3.054, 3.104, 22.64], [5.464, 1.24, 19.321], [1.805, 6.596, 24.226], [5.908, 4.85, 24.65], [8.547, 5.986, 16.222], [2.775, 10.118, 20.552], [0.659, 4.846, 24.653], [1.806, 3.098, 24.226], [1.18, 3.213, 19.026], [8.303, 3.097, 22.64], [4.14, 10.118, 19.072], [6.239, 4.328, 17.081], [9.717, 8.346, 23.122], [7.055, 3.098, 24.227], [6.869, 5.04, 20.387], [2.754, 3.082, 20.517], [0.661, 8.346, 24.647], [4.468, 8.35, 23.122], [5.582, 10.1, 22.837], [4.15, 4.751, 20.858], [5.187, 4.701, 18.965], [1.45, 10.26, 18.897], [0.661, 1.348, 24.649], [8.302, 6.601, 22.64], [9.413, 1.509, 20.918], [3.801, 5.137, 17.36], [5.417, 8.46, 19.281], [3.102, 4.852, 24.598], [8.035, 6.671, 20.504], [0.331, 6.594, 22.837], [3.412, 0.816, 16.544], [4.171, 8.392, 21.001], [1.675, 8.324, 20.544], [8.053, 10.064, 20.541], [9.47, 8.333, 20.91], [0.333, 3.098, 22.836], [3.052, 10.097, 22.639], [6.669, 10.069, 18.963], [9.718, 4.846, 23.123], [1.626, 6.405, 18.752], [6.27, 1.513, 17.101], [0.15, 1.387, 19.21], [9.47, 10.128, 19.113], [8.352, 1.352, 24.598], [1.804, 10.096, 24.223], [0.22, 8.418, 19.032], [1.622, 1.366, 20.724], [1.624, 4.926, 20.868], [9.718, 1.349, 23.122], [5.91, 1.348, 24.652], [7.054, 6.599, 24.225], [7.957, 3.118, 20.57], [3.103, 8.348, 24.597], [2.832, 6.621, 20.576], [3.102, 1.35, 24.592], [6.477, 3.028, 19.18], [8.349, 4.849, 24.595], [4.468, 4.85, 23.123], [4.029, 2.938, 18.889], [8.353, 8.349, 24.598], [8.302, 10.1, 22.641], [0.294, 4.953, 19.399], [5.582, 3.099, 22.838], [3.053, 6.599, 22.64], [5.911, 8.351, 24.649], [0.533, 1.206, 17.134], [0.329, 10.097, 22.836], [9.412, 4.768, 20.912], [4.47, 1.348, 23.121], [7.056, 10.099, 24.227], [5.582, 6.6, 22.835], [6.893, 1.286, 20.811], [1.626, 8.615, 12.928], [1.944, 8.495, 17.364], [1.833, 10.431, 16.821], [4.28, 6.683, 19.163], [8.986, 4.854, 14.067], [6.932, 7.096, 18.611], [8.179, 7.465, 17.145], [4.165, 1.37, 20.976], [5.311, 1.898, 14.177], [4.683, 8.161, 17.157], [9.934, 8.211, 14.369], [0.563, 5.73, 14.816], [8.975, 2.974, 18.679], [9.476, 6.592, 18.989], [1.4, 10.001, 15.002], [7.342, 8.618, 15.988], [4.131, 3.142, 15.924], [2.877, 6.736, 15.358], [3.232, 6.992, 17.165], [9.852, 8.376, 17.133], [5.614, 10.134, 15.349], [7.503, 2.951, 17.222], [8.358, 3.044, 15.657]]}, "structure_after_r2SCAN": {"cell_angstrom": [10.5, 10.5, 30.0], "elements": "Si O Si O Si O Si Si O O O Si O Si O O O Si O O O O Si O Si O O O O Si O O O O O O Si Si Si Si Si O O O O O Si O O O O O O O O O Si O O O Si Si O O O Si O Si O O Si Si O O Hf Hf O O Hf O Hf O O O O Hf Hf O Hf O Hf O O Hf O O O O O Hf O Hf O O O O Hf O O O O Hf O O Hf O O Hf Hf O O Hf O Hf Hf O Hf O O O Hf O O O Hf O O O O O O Hf Hf O O O O Ta O La O Ta O O O La O O O O O La O Ta O La Ta O", "tags": "010100001111110111111101100110010010111010000111100000100001010011010010121221122121122112221112211121211111221211112211122212121221221222121222111111111111111111111111", "positions_angstrom": [[3.743, 9.258, 7.445], [5.328, 2.033, 11.356], [0.996, 9.025, 6.604], [2.91, 2.356, 10.51], [5.669, 6.847, 7.611], [3.729, 0.395, 7.659], [1.188, 6.043, 6.284], [9.689, 3.949, 6.053], [6.784, 9.333, 12.472], [10.303, 7.073, 12.528], [6.353, 4.008, 12.778], [8.684, 1.301, 9.51], [1.44, 7.733, 10.501], [10.106, 3.28, 10.985], [6.398, 7.084, 9.036], [5.799, 6.61, 12.181], [2.911, 4.539, 14.558], [5.922, 5.079, 11.586], [0.232, 4.471, 10.049], [8.51, 0.156, 10.665], [4.657, 4.438, 10.775], [9.856, 3.8, 12.449], [3.985, 4.706, 6.406], [9.199, 10.16, 13.163], [1.92, 1.226, 11.091], [5.349, 4.508, 5.48], [6.988, 3.467, 7.313], [8.766, 2.737, 10.24], [3.906, 9.728, 14.1], [10.188, 5.199, 8.718], [9.614, 4.097, 7.68], [2.386, 0.841, 12.602], [8.946, 6.193, 9.003], [3.477, 3.138, 6.644], [2.332, 6.358, 12.737], [4.702, 2.614, 8.726], [2.178, 5.94, 14.32], [7.074, 7.692, 12.374], [4.414, 2.877, 10.3], [4.295, 1.884, 7.341], [6.038, 2.376, 12.778], [2.595, 9.152, 6.296], [4.532, 5.652, 7.656], [8.241, 4.316, 5.347], [0.747, 9.041, 8.214], [0.489, 1.919, 11.045], [1.284, 7.416, 12.074], [7.945, 7.604, 11.005], [7.891, 7.223, 13.66], [8.18, 1.117, 6.309], [0.695, 7.567, 5.937], [9.844, 1.242, 8.319], [0.072, 10.287, 6.115], [0.232, 5.026, 5.467], [1.853, 10.358, 10.241], [2.716, 5.594, 5.88], [6.854, 4.629, 6.162], [5.634, 1.477, 6.529], [7.288, 1.22, 8.72], [7.305, 1.363, 12.816], [9.772, 1.103, 6.667], [7.985, 10.502, 12.2], [5.046, 8.304, 7.108], [3.22, 8.6, 8.838], [7.2, 5.129, 10.593], [7.654, 6.51, 9.866], [6.85, 6.189, 6.672], [1.771, 8.939, 9.479], [0.929, 5.877, 7.895], [10.278, 2.436, 5.869], [2.443, 10.053, 13.569], [7.044, 1.832, 7.224], [6.96, 8.806, 20.667], [3.125, 3.59, 22.484], [5.568, 1.712, 19.16], [1.876, 7.082, 24.07], [5.979, 5.336, 24.494], [8.665, 6.261, 16.219], [2.869, 10.592, 20.391], [0.73, 5.332, 24.496], [1.877, 3.584, 24.07], [1.284, 3.688, 18.875], [8.374, 3.583, 22.484], [4.239, 10.588, 18.933], [6.31, 4.768, 16.942], [9.788, 8.832, 22.966], [7.126, 3.584, 24.071], [6.957, 5.506, 20.3], [2.844, 3.552, 20.347], [0.732, 8.832, 24.49], [4.539, 8.836, 22.966], [5.654, 10.586, 22.68], [4.225, 5.223, 20.701], [5.288, 5.18, 18.813], [1.529, 10.711, 18.755], [0.732, 1.834, 24.493], [8.373, 7.087, 22.484], [9.504, 1.977, 20.77], [3.902, 5.574, 17.266], [5.514, 8.929, 19.137], [3.173, 5.337, 24.442], [8.107, 7.133, 20.375], [0.402, 7.08, 22.68], [3.495, 1.17, 16.41], [4.26, 8.874, 20.856], [1.768, 8.791, 20.399], [8.144, 10.544, 20.379], [9.556, 8.822, 20.769], [0.404, 3.584, 22.68], [3.123, 10.583, 22.482], [6.772, 10.524, 18.819], [9.789, 5.332, 22.967], [1.72, 6.851, 18.602], [6.327, 1.964, 17.034], [0.249, 1.859, 19.04], [9.553, 10.603, 18.946], [8.424, 1.838, 24.442], [1.875, 10.582, 24.067], [0.307, 8.905, 18.899], [1.713, 1.837, 20.556], [1.694, 5.4, 20.721], [9.789, 1.835, 22.966], [5.981, 1.834, 24.496], [7.125, 7.085, 24.069], [8.053, 3.596, 20.419], [3.174, 8.834, 24.441], [2.904, 7.086, 20.418], [3.173, 1.836, 24.435], [6.562, 3.52, 19.063], [8.42, 5.335, 24.439], [4.539, 5.335, 22.967], [4.127, 3.386, 18.727], [8.424, 8.835, 24.442], [8.373, 10.586, 22.485], [0.386, 5.416, 19.235], [5.653, 3.585, 22.682], [3.124, 7.085, 22.484], [5.982, 8.837, 24.493], [0.635, 1.667, 16.992], [0.4, 10.583, 22.68], [9.506, 5.244, 20.772], [4.541, 1.834, 22.964], [7.127, 10.584, 24.071], [5.652, 7.086, 22.679], [6.986, 1.758, 20.655], [1.618, 8.829, 12.894], [2.09, 8.938, 17.263], [1.899, 10.843, 16.666], [4.363, 7.169, 19.028], [9.146, 5.165, 13.965], [6.993, 7.496, 18.501], [8.311, 7.78, 17.077], [4.248, 1.854, 20.828], [5.256, 2.085, 14.167], [4.816, 8.599, 17.008], [9.966, 8.537, 14.351], [0.672, 6.047, 14.87], [9.066, 3.443, 18.533], [9.545, 7.065, 18.878], [1.439, 10.323, 14.885], [7.525, 8.929, 15.878], [4.222, 3.477, 15.887], [2.988, 7.105, 15.252], [3.35, 7.427, 17.039], [9.986, 8.745, 17.022], [5.703, 10.378, 15.188], [7.581, 3.396, 17.094], [8.375, 3.375, 15.505]]}, "run_times": ["melt and quench of 2 cells with the learned potential PET-MAD, 64 runs (168 atoms): 2,310 to 6,753 s each on 4 vCPUs (AMD EPYC, Intel Xeon).", "r²SCAN relaxation, 128 runs (168 atoms): 128 to 709 s each on 16 vCPUs (AMD EPYC, Intel Xeon).", "HSE06 single point, 4 runs (168 atoms): 451 to 754 s each on 16 vCPUs (AMD EPYC)."]}